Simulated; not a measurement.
{"formula": "RbCu2VS4", "space_group": "Ama2", "property": "the gap and the moments in a hybrid functional", "method": {"name": "a hybrid functional, starting from the crystal as relaxed in r²SCAN", "program": "dft", "settings": {"hybrid": "r2SCAN0"}, "run_in": "r²SCAN0", "as_run": ["The DFT code calculated the crystal as relaxed in r²SCAN, with no atom moved, in r²SCAN0, which has 25% exact exchange at every range, with the rest of exchange and correlation from r²SCAN."], "in_general": "Bands and any moments are made self-consistent in the hybrid from the ground state's magnetic order, with atoms held and without spin–orbit coupling. The less a crystal screens, the more exact exchange it needs. In our tests against 125 nonmagnetic solids' measured gaps, HSE06 was mostly nearer where PBE0 gave under 5 eV, which averaged 0.5 too wide. PBE0 was nearer above. Beyond 6.5 eV both fell short. The DFT code gives the levels and the moments, and our own scripts find the band edges among them."}, "notes": ["The DFT code calculated the crystal as relaxed in r²SCAN, with no atom moved, in r²SCAN0, which has 25% exact exchange at every range, with the rest of exchange and correlation from r²SCAN."], "structure": {"cell": {"a": 7.404, "b": 18.397, "c": 5.391}, "sites": [["Rb", "4b", 0.25, 0.1826, 0], ["Cu", "4a", 0, 0, 0.2629], ["Cu", "4b", 0.25, 0.396, 0.2464], ["V", "4b", 0.25, 0.3934, 0.7468], ["S", "4b", 0.25, 0.2991, 0.5096], ["S", "4b", 0.25, 0.4927, 0.5137], ["S", "8c", 0.0095, 0.3942, 0.9814]], "relaxed_in": "r²SCAN", "starting_structure": "a measured one from the Crystallography Open Database"}, "values": {"band_gap_by_r²SCAN0_in_eV": 3.02}, "notes_on_the_results": {"notes": ["Band gap (r²SCAN0): 3.02 eV, indirect, from the zone-boundary point k = (0, 0.5, 0.5) to Γ. The least direct gap is 3.09 eV, at the zone-boundary point k = (0, 0.5, 0.5). r²SCAN's own gap is 1.28 eV, and its least direct gap is 1.39 eV. Here k is in the reciprocal axes of the conventional cell."]}, "run_times": {"this_calculation": ["r²SCAN0 single point with band energies (16 atoms, 48 k-points, bands at 1 k-point): 2.5 min on 16 vCPUs (AMD EPYC)."]}}